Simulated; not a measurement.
{"formula": "Tl6Br3ClF2", "space_group": "C2/m", "property": "relaxed structure and formation energy", "method": {"name": "r²SCAN+rVV10", "program": "our DFT code"}, "notes": ["The values with spin–orbit coupling rest on a further run, with no atom moved. All the others leave it out. In our tests on six compounds, our DFT code and VASP differed by 0.01 eV per atom on average in the coupling's effect on the formation energy.", "The hull is built from a list of measured and predicted phases of these elements, in the same method. Most of those were relaxed by a learned potential and then loosely by DFT, which in a few left the potential's cell as it was.", "Without spin–orbit coupling, which lowers free atoms of Tl, Pb, Bi and Po, the cohesive energy is too high.", "A label such as Tl1 counts that element's sites, in the structure's order.", "Our list of phases has no other structure of this formula, so none was compared.", "Without spin–orbit coupling, the gap in r²SCAN+rVV10 of a halide of Tl or Pb is typically about 10% too narrow.", "With spin–orbit coupling a gap in r²SCAN+rVV10 is usually too narrow, so it needn't be nearer the real one than the gap without."], "values": {"formation_energy_eV_per_atom": -1.246, "energy_above_hull_meV_per_atom": 63, "cohesive_energy_eV_per_atom": 3.05, "band_gap_eV": 1.99, "gap_is_direct": false, "least_direct_gap_eV": 2.21, "density_g_per_cm3": 7.29, "volume_Å3_per_atom": 29.23, "magnetic_order": "none", "formation_energy_with_spin_orbit_eV_per_atom": -1.16, "band_gap_with_spin_orbit_eV": 1.79, "least_direct_gap_with_spin_orbit_eV": 1.98, "dimensions_of_bonding": 3, "is_polar": false, "nearest_neighbours_Å": {"Tl–F": 2.73, "Tl–Cl": 3.09, "Tl–Br": 3.13}, "neighbours": {"Tl1": "2 F at 2.95 Å, 1 Cl at 3.09 Å, 3 Br (1 at 3.13 and 2 at 3.23 Å) and 1 Tl at 3.48 Å", "Tl2": "2 F at 2.73 and 2.79 Å (98° apart), 1 Cl at 3.14 Å and 3 Br (1 at 3.22, 1 at 3.34 and 1 at 3.41 Å) [TlF₂ClBr₃ octahedron, angles 77 to 98°]", "Br1": "6 Tl (2 at 3.13 and 4 at 3.34 Å)", "Br2": "6 Tl (2 at 3.22, 2 at 3.23 and 2 at 3.41 Å)", "Cl": "6 Tl (2 at 3.09 and 4 at 3.14 Å)", "F": "6 Tl (2 at 2.73, 2 at 2.79 and 2 at 2.95 Å)"}, "lowest_mixture_of_other_formulas": [{"formula": "TlBr", "space_group": "Pm-3m", "share_of_atoms": 0.5, "formation_energy_eV_per_atom": -0.954, "structure_is_from": "the Materials Project"}, {"formula": "TlF", "space_group": "Pbcm", "share_of_atoms": 0.333, "formation_energy_eV_per_atom": -1.889, "structure_is_from": "the Materials Project"}, {"formula": "TlCl", "space_group": "Pm-3m", "share_of_atoms": 0.167, "formation_energy_eV_per_atom": -1.214, "structure_is_from": "the Materials Project"}], "energy_above_that_mixture_meV_per_atom": 63}, "structure": {"cell": {"a": 7.435, "b": 13.24, "c": 7.597, "beta": 110.29}, "sites": [["Tl", "4i", 0.2034, 0, 0.7013], ["Tl", "8j", 0.2434, 0.1817, 0.2905], ["Br", "2a", 0, 0, 0], ["Br", "4g", 0, 0.3507, 0], ["Cl", "2d", 0, 0.5, 0.5], ["F", "4h", 0, 0.1797, 0.5]], "relaxed_in": "r²SCAN+rVV10", "before_relaxation": {"source": "a calculated one from the Alexandria database", "space_group": "C2/m", "cell": {"a": 7.579, "b": 14.004, "c": 7.899, "beta": 110.08}, "sites": [["Tl", "4i", 0.2317, 0, 0.7326], ["Tl", "8j", 0.2379, 0.1778, 0.2922], ["Br", "2a", 0, 0, 0], ["Br", "4g", 0, 0.3473, 0], ["Cl", "2d", 0, 0.5, 0.5], ["F", "4h", 0, 0.2026, 0.5]]}}, "notes_on_the_results": {"notes": ["DFT reaches this structure both by itself and after a learned potential has taken the relaxation's first steps. No distortion of lower symmetry was looked for, except any that an order of spins or orbitals brings, so the crystal may be unstable against one.", "Through its 3 Br, 1 Cl and 2 F, each Tl shares edges with 12 Tl, and corners with 6 Tl (Tl–F/Cl/Br–Tl 166 to 180°).", "The formation energy is relative to hcp Tl, solid Br₂, Cl₂ molecules and F₂ molecules.", "No moments survive from a start with parallel spins.", "The band gap is indirect, from Γ to the zone-boundary point k = (0.5, 0.5, −0.5). The least direct gap lies at Γ. Here k is in the reciprocal axes of the conventional cell."], "on_the_method": {"known_error": "On compounds with a large volume per atom in our tests, it missed measured formation enthalpies by 0.06 eV per atom and volumes by 1.7% on average. Its competing phases and elements may have used any of our builds. Put on one zero, their energies agreed within 0.13 meV per atom in nine of ten, but about one magnetic run in fifty ended in another state."}}, "run_times": {"relaxation_and_ground_state": ["The learned potential PET-MAD, first guess at the structure, which DFT may not use (12 atoms): 12 s on 4 vCPUs (Intel Xeon).", "Our DFT code, r²SCAN+rVV10 single point, 3 runs (12 atoms, 3×3×3 k-mesh): from 6 s to 15 s (spin-polarised) on 4 vCPUs (Intel Xeon), summing to 35 s.", "Our DFT code, r²SCAN+rVV10 relaxation, 3 runs (12 atoms): from 8 s (3×3×3 k-mesh, 7 steps) to 9 s (5×5×5 k-mesh, 2 steps) on 16 vCPUs (Intel Xeon), summing to 26 s.", "Our DFT code, r²SCAN+rVV10 single point with band energies (12 atoms, 3×3×3 k-mesh, bands at 77 k-points): 8 s on 16 vCPUs (Intel Xeon).", "Our DFT code, r²SCAN+rVV10 single point with band energies (12 atoms, 3×3×3 k-mesh, bands at 18 k-points): 15 s on 4 vCPUs (Intel Xeon).", "Our DFT code, r²SCAN+rVV10+SOC single point with band energies, 2 runs (12 atoms, 3×3×3 k-mesh): 11 s (bands at 8 k-points) and 12 s (with a search for the band edges over many further k-points) on 16 vCPUs (Intel Xeon).", "Together these used 19 vCPU-minutes."]}}